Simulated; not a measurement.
{"formula": "AgCrZrS4", "space_group": "Imma", "property": "a calculation that gave no result", "of": {"calculation": "the electrons' response", "settings": {"functional": "hse06"}}, "method": {"name": "the electrons' response in HSE06, for the crystal as relaxed in r²SCAN", "program": "dft"}, "notes": ["The remaining notes are on the crystal's structure and ground state.", "r²SCAN can choose the wrong magnetic order, or give one to a crystal that really has none."], "caution": "The crystal's structure or ground state is in some doubt; see the notes after the results.", "structure": {"cell": {"a": 7.366, "b": 7.526, "c": 10.395}, "sites": [["Ag", "4e", 0, 0.25, 0.6388], ["Cr", "4c", 0.25, 0.25, 0.25], ["Zr", "4a", 0, 0, 0], ["S", "8h", 0, 0.0364, 0.2455], ["S", "8i", 0.2371, 0.25, 0.0138]], "relaxed_in": "r²SCAN", "starting_structure": "a calculated one from the Materials Project"}, "ground_state": {"method": "r²SCAN", "program": "dft", "energy_above_hull_meV_per_atom": 6, "magnetic_order": "antiferromagnetic"}, "notes_on_the_results": {"notes": ["It was stopped before it finished.", "The remaining notes are on the crystal's structure and ground state.", "Learned potentials relaxed some other structures of this formula and put them higher, and DFT didn't calculate them, so one may still be lower.", "Without a U, the gap in r²SCAN of a compound with moments on an open d shell can be several times too narrow."]}, "run_times": {"this_calculation": ["HSE06 single point (28 atoms, 3×3×3 k-mesh, spin-polarised): 1.9 min on 16 vCPUs (AMD EPYC).", "HSE06 DFPT permittivity and Born charges with their ground state, unfinished (28 atoms, 3×3×3 k-mesh, spin-polarised): 10 h on 32 vCPUs (AMD EPYC).", "Together these used 321 vCPU-hours."]}}